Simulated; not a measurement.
{"formula": "Si2ON2", "space_group": "Cmc2_1", "property": "point defect", "of": {"defect": "P on N's site"}, "method": {"name": "HSE06 supercell at one k-point, with the atoms relaxed from where r²SCAN left them after a search in PBEsol, and corrected for its size, with r²SCAN's changes of energy in a larger supercell of 160 atoms", "program": "VASP 6.6.1, with our DFT code for the band gap and the permittivities, and pydefect 0.10.1 for the correction", "known_error": "This sort of defect wasn't checked systematically, but donors' levels deeper than 0.1 eV were 0.3 eV from measured ones on average, and anion vacancies' 0.5 eV; those tests had no larger supercell and no relaxation in the hybrid. This method failed a later check on impurities of many sorts, though it would have passed without the cases in Ge. It missed 11 of 52 measured levels, and we allowed at most a fifth. With each missed one put at a band edge, it was off by 17% of the gap on average, and a guess of mid-gap by 24%. That leaves out 54 more, which it hadn't settled or hadn't been run for. Of the 33 in hosts other than Ge it missed 2, and was off by 9%, against that guess's 24%."}, "notes": ["Charges from +2 to −4 were calculated, in a supercell of 80 atoms whose images lie 10.5 Å apart. There, at one mean-value k-point, away from Γ, VASP relaxed 39 defect structures with PBEsol, and then, with r²SCAN, the best at each charge that the defect held. A relaxation stops, often at its first step in the second functional, once it is predicted to gain under 4 meV more in the first or 8 meV in the second, and that gain is counted. One that runs out of steps may have up to 50 meV left. The size correction (after Kumagai and Oba) uses a static permittivity of 5.3 to 6.4 by axis.", "The remaining notes are on the crystal's structure and ground state.", "The gap in r²SCAN is typically 20 to 30% too narrow, by our tests."], "caution": "Some of these results are doubtful; see the notes after them.", "values": {"host_band_gap_eV": 6.59, "stable_charges": [1, 0, -2], "further_charges_may_be_stable": true, "transition_levels": [{"charges": "+1/0", "above_valence_band_eV": 0.78, "below_conduction_band_eV": 5.81}, {"charges": "0/-2", "above_valence_band_eV": 5.74, "below_conduction_band_eV": 0.85}]}, "structure": {"cell": {"a": 8.885, "b": 5.501, "c": 4.856}, "sites": [["Si", "8b", 0.1768, 0.1506, 0], ["O", "4a", 0, 0.2108, 0.0513], ["N", "8b", 0.2183, 0.1241, 0.6552]], "relaxed_in": "r²SCAN", "starting_structure": "a measured one from the Crystallography Open Database"}, "ground_state": {"method": "r²SCAN", "program": "our DFT code", "energy_above_hull_meV_per_atom": 0, "magnetic_order": "none"}, "notes_on_the_results": {"notes": ["VASP then relaxed the perfect cell and seven of the defect's structures in HSE06, on the same lattice. The perfect cell's atoms moved by up to 0.03 Å, which gained 0.02 eV, and the defect's structures were given the same moves beforehand. The valence-band top is the perfect cell's highest level, moved by r²SCAN's step from its k-point to the true top. The gap of 6.59 eV is HSE06's by our DFT code on r²SCAN's structure, less the 0.02 eV by which relaxing narrowed it at the cell's k-point.", "A charge of −3 isn't counted, since in r²SCAN the last carrier at −3 lies on the host, and is repelled by the defect.", "With r²SCAN, VASP also relaxed the states that are stable or nearly so in a larger supercell, of 160 atoms whose images lie 13.2 Å apart, and corrected them likewise. That changed their energies by −0.18 eV at +2, −0.09 eV at +1, −0.03 eV at 0, +0.02 eV at −1, +0.12 eV at −2 and +0.09 eV at −3. HSE06 wasn't run in that cell, and its energies at those charges are given the same changes.", "As the Fermi level rises through the gap, the defect's charge seems to go from +1 to 0, then −2, then −3. (+1/0) lies 0.78 eV above the valence-band top and 5.81 eV below the conduction-band bottom. (0/−2) lies 5.74 eV above the valence-band top and 0.85 eV below the conduction-band bottom. It takes more than one electron at once (negative U), and there the charge −1 lies 0.47 eV higher. (−2/−3) isn't settled, and came out 6.45 eV above the valence-band top and 0.14 eV below the conduction-band bottom.", "Counting from the valence-band top, the study from r²SCAN's energies, in HSE06's gap of 6.61 eV on r²SCAN's structure, has (+1/0) at 0.92 eV; (0/−2) at 5.79 eV; (−2/−3) at 6.41 eV. Not all of that study's levels are settled.", "At a charge of 0, it has 3 Si at 2.11 to 2.15 Å, where N had 3 Si at 1.72 Å, and lies 0.9 Å off the site. At a charge of +1, with one unpaired electron and 71% of the atoms' spin on one P, it has 3 Si at 2.13 to 2.17 Å, where N had 3 Si at 1.72 Å, and lies 0.6 Å off the site. At a charge of −2, it has 2 Si at 2.09 to 2.21 Å, where N had 3 Si at 1.72 Å (of which 2 Si are now 3.02 Å away), and lies 2.3 Å off the site, and one O atom has moved 2.0 Å away from the defect's site. At a charge of −3, with one unpaired electron and 71% of the atoms' spin on two Si and one N, it has 2 Si at 2.09 to 2.19 Å, where N had 3 Si at 1.72 Å (of which 2 Si are now 2.98 to 3.06 Å away), and lies 2.3 Å off the site, and one O atom has moved 1.9 Å away from the defect's site.", "At a charge of +2 it can rearrange, but the best such structure that was found misses being stable by 0.03 eV where it comes nearest: it has 1 N at 1.95 Å and 2 Si at 2.16 to 2.21 Å, where N had 3 Si at 1.72 Å (of which 1 Si is now 3.04 Å away), and lies 1.4 Å off the site.", "The defect's own relaxation in HSE06 gained 0.07 eV at +2, 0.03 eV at +1, 0.02 eV at 0, 0.02 eV at −1, 0.03 eV at −2, 0.03 eV at −3 and 0.01 eV at −4.", "The following capture's numbers are only for information, and aren't settled, since one of its two states isn't counted as stable. At a charge of −2 the defect can capture a hole from the valence-band top, which frees 5.28 eV. The atoms then rearrange, by 21.6 amu^½ Å in mass-weighted distance, and give 2.77 eV to phonons, so the emission peaks at 2.50 eV. Of that relaxation, 0.10 eV is the correction for the cell's size, mostly for the ions' polarisation beyond it. The motion and its forces are only those within the cell. An atom moves by 1.5 Å or more, so that distance is too long if a like site lies nearer. By the forces that set off that motion, the phonons' mean energy is 35 meV, and so the Huang–Rhys factor is 80. That makes the band 0.73 eV wide at half its height in the cold, and 0.95 eV at 300 K. The two states' parabolas cross 0.57 eV up, which is the classical barrier to capture without light. Any error in HSE06's gap passes into these energies. This capture is at the level (−1/−2), 5.28 eV above the valence-band top and 1.31 eV below the conduction-band bottom. That isn't among the levels above, since the state at a charge of −1 misses being stable by 0.47 eV where it comes nearest. In that state, with one unpaired electron and 64% of the atoms' spin on one Si, one O and one N, it has 3 Si at 2.12 to 2.19 Å, where N had 3 Si at 1.72 Å, and lies 1.1 Å off the site, and one O atom has moved 0.8 Å away from the defect's site.", "That near the conduction-band bottom, and at so high a charge, (−2/−3) may not lie in the gap at all, given the error of the correction for the cell's size.", "At a charge of −2 and −3 it has moved so far that it is really an interstitial beside a vacancy. An electron that might trap itself beside it wasn't sought. Only the nearest neighbours are listed, so longer bonds may be left out.", "HSE06 often makes so wide a gap too narrow, by a few tenths of an eV or, in the widest, by over 2 eV, so levels may lie further from one edge or both than is given, and one just inside the true gap may be missed.", "The functionals r²SCAN, HSE06 and DD-RSH-CAM agree that this defect can turn positive (a donor level) or negative (an acceptor level), but not on its charges: in r²SCAN and HSE06 it is stable at a charge of +1, 0 and −2; in DD-RSH-CAM at +2, +1, 0 and −2. A level counts here however deep it is, and needn't dope the crystal. Further charges may be stable in each. Of the levels that can be compared, (+1/0) differs most: r²SCAN, HSE06 and DD-RSH-CAM put it 14%, 12% and 23% of the way up their gaps, and differ by 11% of the gap. These results aren't independent: each hybrid starts from r²SCAN's structures and spins and tries no other charge, and r²SCAN takes HSE06's band edges."]}, "run_times": {"this_property": ["Our DFT code, r²SCAN single point (10 atoms, 72 k-points): 4 s on 4 vCPUs (AMD EPYC).", "Our DFT code, HSE06 single point with band energies (10 atoms, 60 k-points, bands at 2 k-points): 28 s on 16 vCPUs (AMD EPYC).", "Our DFT code, r²SCAN single point with band energies (10 atoms, 180 k-points, bands at 4 k-points): 5 s on 4 vCPUs (AMD EPYC).", "Our DFT code, r²SCAN DFPT Γ-point phonons, permittivity and Born charges with their ground state (10 atoms, 72 k-points, further k-points of its own for the field's response): 14 s on 16 vCPUs (AMD EPYC).", "pydefect, finite-size charge corrections, 54 runs: 1 to 3 s each on 4 vCPUs (AMD EPYC), summing to 1.9 min.", "Its runs, timed or not, include those on the perfect crystal, and the semilocal search for the defect's structures."]}}